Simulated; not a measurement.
{"formula": "SrGe2", "space_group": "R-3m", "property": "electric field gradients and quadrupole couplings", "method": {"name": "r²SCAN", "program": "dft", "known_error": "In our tests on 74 crystals, 83 quadrupole couplings of various elements lay typically 10% from the measured ones, and within 25% four times in five, though small ones can be far off."}, "notes": ["The gradients are for atoms at rest. Vzz is the tensor's principal value of largest size. A coupling is the size of eQVzz/h, for the isotope's tabulated quadrupole moment Q (Stone, IAEA, INDC(NDS)-0833, 2021)."], "caution": "Some of these results are doubtful; see the notes after them.", "values": {"sites": {"Sr": {"Vzz_1e21_V_per_m2": -4.38, "asymmetry": 0.0, "isotope": "87Sr", "quadrupole_coupling_size_MHz": 32.3, "highest_NQR_line_MHz": 5.39}, "Ge": {"Vzz_1e21_V_per_m2": -9.14, "asymmetry": 0.0, "Vzz_axis": "along c", "isotope": "73Ge", "quadrupole_coupling_size_MHz": 43.3, "highest_NQR_line_MHz": 7.22}}}, "structure": {"cell": {"a": 4.065, "c": 16.716}, "sites": [["Sr", "3a", 0, 0, 0], ["Ge", "6c", 0, 0, 0.1988]], "relaxed_in": "r²SCAN", "starting_structure": "a calculated one from the Alexandria database"}, "ground_state": {"method": "r²SCAN", "program": "dft", "energy_above_hull_meV_per_atom": 37, "magnetic_order": "none"}, "notes_on_the_results": {"notes": ["By Löwdin's projections, Ge's p orbital along the axis of Vzz holds 1.11 electrons, and the two across it 0.85 each on average. These counts move charge from anions to cations, so they compare only between sites with like neighbours, and to about 0.03 electron. In our tests such counts followed large changes of a gradient, but not always those of about 10%.", "At Sr, a coarser mesh of k-points may change the gradient by up to a quarter, or by 0.04 × 10²¹ V/m² where it is small.", "The remaining notes are on the crystal's structure and ground state.", "The crystal lies 37 meV per atom above another structure of this formula, a measured one (COD 7221212) in space group P-3m1."]}, "run_times": {"this_property": ["r²SCAN single point with electric field gradients (3 atoms, 12,544 k-points): 14 s on 16 vCPUs (Intel Xeon).", "r²SCAN single point with electric field gradients (3 atoms, 5,324 k-points): 34 s on 4 vCPUs (Intel Xeon).", "r²SCAN single point (3 atoms, 2,560 k-points): 23 s on 4 vCPUs (Intel Xeon).", "Together these used 7.5 vCPU-minutes."]}}